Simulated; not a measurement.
{"formula": "TcAl6", "space_group": "Cmcm", "property": "optical response and colour of a metal", "method": {"name": "r²SCAN", "program": "dft", "known_error": "In our tests on 21 metals, its reflectance near 633 nm missed the measured one by 4 percentage points in the median, but by 19 to 28 in copper, TiN and AuAl₂, and in an earlier test by 38 in VN."}, "notes": ["The spectrum is that of independent particles, without local fields or spin–orbit coupling. The free electrons' damping isn't calculated, but taken as 0.1 eV. The transitions between bands are smeared by 0.1 eV, and their lifetimes, which would smooth peaks and dips, are left out.", "A reflectance is a flat surface's at normal incidence, and the colour is that of its mirror reflection in daylight. They and ε are means over polarisations. The film is free-standing and has that mean ε, and the sunlight is AM1.5G. The sphere is far smaller than the wavelength, and a value for a range is a mean over photon energy.", "The lowest plasmon is taken as the first energy at which ε₁ rises through zero with an ε₂ under 2, or under 5 if that zero is sharp. The strongest peak of energy loss can lie far higher. Over 8 eV ε₁ often grazes zero, so the plasmon can be many eV wide, and another zero could have counted. Its energy hasn't been tested against measurement."], "values": {"unscreened_plasma_energy_of_free_electrons_eV": 3.29, "least_unscreened_plasma_energy_over_polarisations_eV": 2.52, "polarisation_of_plasmon_and_onset": "along b", "lowest_plasmon_eV": 18.05, "interband_onset_eV": null, "reflectance_percent": {"450 nm": 55, "550 nm": 54, "633 nm": 56, "650 nm": 56}, "permittivity_at_633_nm": {"ε1": 13, "ε2": 31}, "interband_ε2": {"0.5 eV": 35, "0.75 eV": 25, "1 eV": 21, "1.25 eV": 24, "1.5 eV": 25, "2 eV": 30, "3 eV": 32, "5 eV": 10}, "colour_CIELAB": {"L*": 79, "a*": 1, "b*": -1, "C*": 2}, "sunlight_absorbed_by_an_opaque_piece_percent": 45, "daylight_through_a_10_nm_film_percent": 15, "width_of_hyperbolic_range_eV": 0.0, "absorption_of_a_small_sphere_in_water_um2_per_um3": {"400 to 700 nm": 7.3, "700 to 1350 nm": 3.3}, "mean_interband_ε2_from_800_to_2500_nm": 25}, "structure": {"cell": {"a": 7.585, "b": 6.549, "c": 8.958}, "sites": [["Tc", "4c", 0, 0.0423, 0.25], ["Al", "8e", 0.1761, 0, 0], ["Al", "8f", 0, 0.3652, 0.1002], ["Al", "8g", 0.1815, 0.7083, 0.25]], "relaxed_in": "r²SCAN", "starting_structure": "a calculated one from the Materials Project"}, "ground_state": {"method": "r²SCAN", "program": "dft", "energy_above_hull_meV_per_atom": 14, "magnetic_order": "none"}, "notes_on_the_results": {"notes": ["The free electrons' plasma energy is 3.29 eV (2.5 along a, 3.8 along b and 3.5 along c). The plasmon is given for light polarised along b, where the crystal conducts best. That polarisation's ε₁ first rises through zero at 0.92 eV, but with an ε₂ of 23 that is too damped to count as a plasmon. The lowest zero that is sharp, or has little loss, is the plasmon at 18.05 eV.", "Up to 8 eV, the mean ε₂ of the transitions between bands has local peaks of 32 at 1.8 eV and 34 at 3.1 eV. For light polarised along b, the ε₂ of the transitions between bands is already over 1 at 0.3 eV, the lowest energy that is looked at, so no onset is given. A clear window, in which it stays under 1 just above the plasmon, is looked for only where the plasmon lies under 5 eV.", "At 633 nm, by axis, ε is 13 + 30i along a, 16 + 22i along b and 8.8 + 41i along c. Depending on the polarisation, it reflects 56% along a, 50% along b and 62% along c, a contrast of 12 points.", "The absorption of a small sphere of it in water has no strong, clear peak between 0.5 and 5 eV, but rises to 42 μm² per μm³ by 5 eV. The sphere's plasmon needs ε₁ near −3.5 and a small ε₂.", "From 0.36 eV to 0.91 eV, ε₁ is negative for one polarisation and positive for another, and that is the widest of several such stretches. But to count as hyperbolic it has to be larger in size than ε₂ in both, and no such range is 0.05 eV wide. Within that stretch it comes nearest at 0.42 eV, where ε is 13 + 24i along a, −33 + 78i along b and −23 + 46i along c."]}, "run_times": {"this_property": ["r²SCAN single point with independent-particle optics (14 atoms, 288 k-points, 77 empty bands): 20 min on 4 vCPUs (AMD EPYC)."]}}